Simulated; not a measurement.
{"formula": "Y3Ir8B6", "space_group": "Fmmm", "property": "Mössbauer parameters", "of": {"nucleus": "193Ir"}, "method": {"name": "r²SCAN", "program": "dft", "known_error": "These runs use's own PAW data, which differ from the ground state's."}, "notes": ["Spin–orbit coupling is left out, which can move the gradients at and beside Ir. In our tests it moved some heavy elements' by next to nothing, and Bi's in Bi₂Se₃ by over half."], "structure": {"cell": {"a": 5.501, "b": 9.675, "c": 17.329}, "sites": [["Y", "4a", 0, 0, 0], ["Y", "8i", 0, 0, 0.179], ["Ir", "8f", 0.25, 0.25, 0.25], ["Ir", "8i", 0, 0, 0.4138], ["Ir", "16j", 0.25, 0.25, 0.0858], ["B", "8h", 0, 0.3301, 0], ["B", "16m", 0, 0.1518, 0.3255]], "relaxed_in": "r²SCAN", "starting_structure": "a guess, made by putting other elements into another crystal's structure, and relaxing or resizing it with learned potentials"}, "values": {"sites": {"Ir1": {"isomer_shift_mm_per_s": 0.82, "quadrupole_splitting_mm_per_s": -1.36, "Vzz_1e21_V_per_m2": -8.71, "asymmetry": 0.24, "Vzz_axis": "along a"}, "Ir2": {"isomer_shift_mm_per_s": 0.18, "quadrupole_splitting_mm_per_s": 1.27, "Vzz_1e21_V_per_m2": 7.79, "asymmetry": 0.58, "Vzz_axis": "along a"}, "Ir3": {"isomer_shift_mm_per_s": -0.31, "quadrupole_splitting_mm_per_s": -1.54, "Vzz_1e21_V_per_m2": -9.39, "asymmetry": 0.61, "Vzz_axis": "along a"}}, "mean_isomer_shift_mm_per_s": 0.09}, "ground_state": {"method": "r²SCAN", "program": "dft", "energy_above_hull_meV_per_atom": 0, "magnetic_order": "none"}, "notes_on_the_results": {"notes": ["The parameters are for atoms at rest. Velocities are for the γ ray of 73 keV. The splitting has the sign of eQVzz, for the ground level's tabulated quadrupole moment Q of +751 mb (Stone, IAEA, INDC(NDS)-0833, 2021). A site's number counts its element's sites in the structure's order.", "By Löwdin's projections in the DFT code, Ir1's d orbitals hold 7.82 electrons, and dxy + dx²−y² − (dxz + dyz)/2 − dz² is +0.15, with z along the axis of Vzz; Ir2's d orbitals hold 7.86 electrons, and dxy + dx²−y² − (dxz + dyz)/2 − dz² is −0.31, with z along the axis of Vzz; Ir3's d orbitals hold 7.87 electrons, and dxy + dx²−y² − (dxz + dyz)/2 − dz² is +0.08, with z along the axis of Vzz. These counts move charge from anions to cations, so they compare only between sites with like neighbours, and to about 0.03 electron. A positive imbalance makes Vzz more positive, but uneven p orbitals, which aren't counted, often outweigh it.", "The isomer shift is against Ir metal, from the density at the nucleus by a straight line that is fitted to the measured shifts of 7 sites. So few sites make the known error itself unsure, and five of them are complex ions, which we calculated in salts of our own choice."]}, "run_times": {"this_property": ["r²SCAN single point with electric field gradients (17 atoms, 1,029 k-points): 3.0 min on 4 vCPUs (Intel Xeon).", "r²SCAN single point with electric field gradients on a coarser k-mesh as a check (17 atoms, 405 k-points): 44 s on 4 vCPUs (Intel Xeon).", "r²SCAN single point (17 atoms, 405 k-points): 17 s on 16 vCPUs (AMD EPYC).", "Together these used 20 vCPU-minutes."]}}